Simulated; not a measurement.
{"step": "SiCl3I* → SiCl2I* + Cl*", "face": "tetragonal MoSi₂(112)", "about": "Part of a network of reactions for the thermal atomic layer deposition of MoSi2 on itself. The slab was cut from the crystal at rev-vdW-DF2's lattice (a = 3.215, c = 7.867 Å), and is 8.3 Å thick, with its lowest 57% of atoms held and Si outermost. In rev-vdW-DF2 it had the lowest surface energy of 19 endings of 9 low-index faces that aren't polar, each in its smallest cell, at chemical potentials midway between those of the film's equilibria with its two neighbouring solids. In rev-vdW-DF2's tests of this slab with Cl, CO and an adatom, a finer k-mesh than the energies' moved an energy of adsorption by up to 0.02 eV (1.8%), a wider cell (where the site was the same) by 0.03 eV (2.3%), and more held layers by 0.09 eV (7.4%), where the percentages are of those energies' mean size. Its outer atoms shift off their symmetric places, in patterns that lie within 0.02 eV a cell of one another. The film is taken to be this form of the crystal, though it may grow in another, or be amorphous.", "method": "Plane-wave PAW DFT in our DFT code. rev-vdW-DF2 made the structures and vibrations, from starts that learned potentials proposed, and r²SCAN+rVV10, optB88-vdW and RPBE are single points on those structures. optB88-vdW is close kin to rev-vdW-DF2, so their agreement shows little, and RPBE has no dispersion, so it binds large fragments too weakly. A star marks what is adsorbed. Each fragment is alone in its cell on a clean face, where a film that grows is crowded and rough. Energies are electronic, with no zero-point energy unless they say so. The slab is Mo24Si60, with its lowest 48 atoms held, in a cell of 1.24 nm² by 27.5 Å, with a dipole correction. Its k-mesh is 2×2 shifted for structures and 3×3 for energies, which are extrapolated from a Gaussian smearing of 0.2 eV. Each energy had a search for lower electronic states. rev-vdW-DF2's also tested for a magnet, and the other methods have spin only where it found one. Wavenumbers are with the slab held still, so by the reduced mass the stretch of a bond to one of its atoms is too low, by up to about half where that atom is much the lighter. Reactants and products are each at their lowest found, and apart, from runs that aren't among those timed here. For a metal complex that any cycle doses, a whole silane, H2, O2, O3 and N2O, that is only among the forms in which it lands from the gas. Free molecules and solids were relaxed in rev-vdW-DF2 too, in cells and meshes of their own, and each method has one cutoff for them and the slab. Atoms count as bonded within 1.22 times the sum of their covalent radii plus 0.1 Å, and hollows of different stacking aren't told apart.", "search": "The learned potential PET-MAD began 36 scans and 80 guesses with the bonds half made, and refined the lowest, which it also tried at 24 other places. Another learned potential climbed from 32 copies of the lowest tops. DFT tried 2 of the lowest paths, and a lower one may exist. Moves between sites and conformers are taken to be faster than the step. One calculator jumped between all these structures, which is the likely cause of any warning on its trajectory's energy.", "known_errors": ["Against 15 barriers of small molecules on Ru, Rh, Ir and NiAl, derived from measurements (three are those of functionals that match molecular beams, one of them RPBE), the mean absolute error was 0.41 eV (46% of the mean size) in rev-vdW-DF2, 0.50 (55%) in r²SCAN+rVV10, 0.35 (39%) in optB88-vdW and 0.16 (18%) in RPBE. On average rev-vdW-DF2 put the 7 from the gas 0.56 eV (77%) too low, the 5 splittings on the surface 0.29 eV (31%) too low and the 3 recombinations 0.28 eV (22%) too high. In rev-vdW-DF2, 29 differences between them of over 0.2 eV (0.87 on average) were 58% off, and 86% had the right sign. So rev-vdW-DF2 missed our pass mark (0.2 eV and 25%, with differences under 50% off and 85% right in sign). RPBE met it. Trends between faces are barely tested. No measured case had a halogen, a precursor or a large ligand, or was on Mo or a silicide.", "A random 162 steps were searched again on PET-MAD alone, about three times as hard and from another seed. In rev-vdW-DF2 its top was over 0.1 eV lower (about 14% of a typical barrier) in 24, and that much higher in 11. Only 10 of the lower ones were converged saddles that lead to the products, and those were at most 0.5 eV lower.", "As a test of the program alone, VASP made r²SCAN+rVV10 single points on the same structures for 1099 steps of smaller fragments without spin. Its barriers differed from our DFT code's by a mean 0.004 eV (0.6% of their mean size), and by at most 0.03."], "outcome": "The top is a saddle that was converged on DFT's forces, with a negative curvature along its mode. DFT relaxations from its two sides gave the structures before and after it. Those could stop at 0.05 eV/Å, so either may be a shelf and no true minimum.", "top_above_the_reactants_eV": {"r²SCAN+rVV10": 0.89, "optB88-vdW": 0.6, "RPBE": 0.78}, "top_above_the_free_molecule_eV": {"r²SCAN+rVV10": 0.36, "optB88-vdW": -0.03, "RPBE": 1.01, "signs": "too near zero to tell"}, "reaction_energy_eV": {"rev-vdW-DF2": -1.5, "r²SCAN+rVV10": -1.61, "optB88-vdW": -1.52, "RPBE": -1.4, "range": "0.21 eV, 14% of their mean size (0.11 eV without RPBE)", "signs": "agree"}, "rates": {"about": "By transition-state theory, at kT/h over the highest in free energy of the top and the two sides, with no tunnelling, diffusion or count of equivalent paths. Where two fragments meet, a constant is per site, and is to be multiplied by both coverages. The adsorbate's atoms vibrate harmonically on a rigid slab, with imaginary modes and those under 50 cm⁻¹ raised to that, which understates the entropy of what is loosely bound.", "°C": [200, 300, 400], "forward": {"rev-vdW-DF2_zero_point_change_to_the_top_eV": -0.05, "rev-vdW-DF2_prefactor_over_the_top_at_300_°C_per_s": "1.2e+13", "log10_rate_constant_per_s": {"rev-vdW-DF2": [7.1, 8.2, 8.9], "r²SCAN+rVV10": [4.0, 5.6, 6.8], "optB88-vdW": [7.1, 8.2, 9.0], "RPBE": [5.2, 6.7, 7.7], "range": [3.1, 2.6, 2.2], "range_without_RPBE": [3.1, 2.6, 2.2]}}, "backward": {"rev-vdW-DF2_zero_point_change_to_the_top_eV": -0.03, "rev-vdW-DF2_prefactor_over_the_top_at_300_°C_per_s": "1.2e+13", "log10_rate_constant_per_s": {"rev-vdW-DF2": [-9.1, -5.2, -2.4], "r²SCAN+rVV10": [-13.3, -8.6, -5.4], "optB88-vdW": [-9.2, -5.3, -2.5], "RPBE": [-9.8, -5.8, -2.9], "range": [4.2, 3.4, 3.0], "range_without_RPBE": [4.2, 3.4, 3.0]}}, "from_the_gas": {"about": "Of an ideal gas that is trapped at every collision, and then either leaves or takes this step, on 15 sites a nm².", "collisions_per_site_and_s_at_10_Pa": [5000.0, 4500.0, 4200.0], "log10_chance_per_collision": {"rev-vdW-DF2": [-4.7, -4.4, -4.1], "r²SCAN+rVV10": [-7.6, -6.8, -6.2], "optB88-vdW": [-3.5, -3.4, -3.3], "RPBE": [-14.5, -12.5, -11.0], "range": [11.0, 9.1, 7.7], "range_without_RPBE": [4.1, 3.4, 2.9]}}}, "in_rev-vdW-DF2": {"apart": {"SiCl3I*": "no bond to the slab", "Cl*": "Cl to 1 Si", "SiCl2I*": "Si to 1 Si"}, "along_the_path": {"before": {"eV_against_the_top_on_the_structures_mesh": -0.63, "parting_Si2–Cl4_Å": 2.05, "bonded": "no bond to the slab"}, "top": {"eV_against_the_top_on_the_structures_mesh": 0.0, "parting_Si2–Cl4_Å": 2.3, "bonded": "Cl to 1 Si; I to 1 Si"}, "after": {"eV_against_the_top_on_the_structures_mesh": -1.63, "parting_Si2–Cl4_Å": 3.96, "bonded": "Si to 1 Si; Cl to 1 Si; I to 1 Si"}}, "at_the_top": {"bonds_to_the_slab_Å": {"Cl4–Si(s)": [2.48], "I5–Si(s)": [2.98]}, "own_bonds_Å": {"Cl1–Si2": 2.11, "Si2–Cl3": 2.08, "Si2–Cl4": 2.3, "Si2–I5": 2.77}, "bader_charge_e": -0.49, "bader_charges_e": {"Cl1": -0.72, "Si2": 1.8, "Cl3": -0.7, "Cl4": -0.65, "I5": -0.23}, "work_function_eV": {"clean": 4.58, "with_it": 5.06}, "largest_move_of_a_slab_atom_Å": 0.21, "wavenumbers_cm-1": "90i 19 27 40 45 55 74 87 93 123 150 195 294 438 507", "structure_Å": "Cl1 0.00 0.00 3.04; Si2 2.05 0.20 3.49; Cl3 2.23 -0.36 5.49; Cl4 2.85 -1.71 2.48; I5 2.78 2.69 2.54; Si(s) 2.84 -1.83 0.01; Si(s) 2.91 4.51 0.18"}}, "notes": ["SiCl3I* is taken as it lands from the gas, with no full bond from its Si to the slab. A form with one may be much lower, and may be the one in which it lands on another face.", "In RPBE the reactant lies above the free molecule at this structure, so that method's rates here mean little."], "run_times": ["a search for a fragment's poses with the learned potential PET-MAD (89 atoms): 476 s on 16 vCPUs (AMD EPYC).", "a search for a step's saddles with the learned potential PET-MAD (89 atoms): 4,665 s on 16 vCPUs (AMD EPYC).", "rev-vdW-DF2 search for a saddle and its ends in our DFT code, with the learned potential PET-MAD choosing the steps (89 atoms): 6,069 s on 16 vCPUs (AMD EPYC).", "rev-vdW-DF2 relaxation of a slab in our DFT code (84 atoms): 23 s on 16 vCPUs (AMD EPYC).", "rev-vdW-DF2 single point on a slab in our DFT code, with a search for lower electronic states, 3 runs (84 to 89 atoms): 18 to 287 s each on 16 vCPUs (AMD EPYC).", "r²SCAN+rVV10 single point on a slab in our DFT code, with a search for lower electronic states, 2 runs (84 to 89 atoms): 123 to 190 s each on 16 vCPUs (AMD EPYC).", "optB88-vdW single point on a slab in our DFT code, with a search for lower electronic states, 2 runs (84 to 89 atoms): 34 to 52 s each on 16 vCPUs (AMD EPYC).", "RPBE single point on a slab in our DFT code, with a search for lower electronic states, 2 runs (84 to 89 atoms): 23 to 44 s each on 16 vCPUs (AMD EPYC).", "searches for saddles and their ends with a learned potential, and not DFT (89 atoms): 29 s on one shared H100.", "rev-vdW-DF2 force constants of an adsorbate by finite differences in our DFT code (89 atoms): 528 s on 16 vCPUs (AMD EPYC)."]}